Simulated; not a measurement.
{"formula": "Sc2Se2S", "space_group": "Immm", "property": "band gap", "method": {"name": "HSE06, without phonons or spin–orbit coupling, but for the values that name the coupling", "program": "dft", "known_error": "In our tests on 150 semiconductors to which it gave 1 to 4 eV, HSE06 missed the measured gap by 0.3 eV on average, and was up to about 1 eV too narrow in ionic ones."}, "notes": ["In our tests on 16 gaps under 4 eV, HSE06 with the coupling was 0.2 eV narrower than measured on average, and it can be 1 eV narrower in an ionic crystal.", "Coordinates of k are in the reciprocal axes of the conventional cell."], "values": {"band_gap_eV": 1.21, "gap_type": "indirect", "valence_top_at": "Γ", "conduction_bottom_at": "zone-boundary point k = (0, 0, 1)", "least_direct_gap_eV": 1.87, "least_direct_gap_at": "zone-boundary point k = (0, 0, 1)", "band_gap_with_spin_orbit_eV": 1.15}, "structure": {"cell": {"a": 3.731, "b": 5.397, "c": 11.519}, "sites": [["Sc", "4i", 0, 0, 0.1571], ["Se", "4j", 0.5, 0, 0.3235], ["S", "2b", 0, 0.5, 0.5]], "relaxed_in": "r²SCAN", "starting_structure": "a calculated one from the Alexandria database"}, "ground_state": {"method": "r²SCAN", "program": "dft", "energy_above_hull_meV_per_atom": 35, "band_gap_eV": 0.74, "magnetic_order": "none"}, "notes_on_the_results": {"notes": ["The gap with spin–orbit coupling is HSE06's, less the 0.06 eV that the coupling takes from the gap in r²SCAN on this structure."]}, "run_times": {"this_property": ["HSE06 single point with band energies (5 atoms, 135 k-points, bands at 5 k-points): 16 s on 16 vCPUs (AMD EPYC).", "r²SCAN+SOC single point with band energies (5 atoms, 128 k-points, with a search for the band edges over many further k-points): 9 s on 16 vCPUs (AMD EPYC).", "Together these used 6.7 vCPU-minutes.", "Of these, the runs added for a study of the band edges with spin–orbit coupling (methods run: r²SCAN+SOC) used 2.4 vCPU-minutes.", "A calculation may also rest on runs that weren't added for it."]}}